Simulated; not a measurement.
{"formula": "NbNi4Ge2", "space_group": "P4_2/mnm", "property": "relaxed structure and formation energy", "method": {"name": "r²SCAN", "program": "dft", "known_error": "On alloys and other crystals with few anions or none in our tests, it missed measured formation enthalpies by 0.05 eV per atom and volumes by 1.5% on average. Its competing phases and elements may have used any of our builds. Put on one zero, their energies agreed within 0.13 meV per atom in nine of ten, but about one magnetic run in fifty ended in another state."}, "notes": ["A learned potential took the relaxation's first steps, and DFT finished it. No distortion of lower symmetry was looked for, except any that an order of spins or orbitals brings, so the crystal may be unstable against one.", "The hull is built from a list of measured and predicted phases of these elements, in the same method. Most of those were relaxed by a learned potential and then loosely by DFT, which in a few left the potential's cell as it was.", "In our tests the cohesive energies of 22 transition metals missed by 0.4 eV per atom on average, and a compound carries its elements' errors in proportion.", "The states at the Fermi level are averaged over about 0.1 eV.", "The formation energy is relative to bcc Nb, ferromagnetic fcc Ni and diamond Ge.", "Our list of phases has no other structure of this formula, so none was compared."], "structure": {"cell": {"a": 6.864, "c": 3.763}, "sites": [["Nb", "2a", 0, 0, 0], ["Ni", "8i", 0.1487, 0.5967, 0], ["Ge", "4f", 0.2865, 0.2865, 0]], "relaxed_in": "r²SCAN", "before_relaxation": {"source": "a calculated one from the Alexandria database", "space_group": "P4_2/mnm", "cell": {"a": 6.943, "c": 3.797}, "sites": [["Nb", "2a", 0, 0, 0], ["Ni", "8i", 0.1495, 0.5965, 0], ["Ge", "4f", 0.2876, 0.2876, 0]]}}, "values": {"formation_energy_eV_per_atom": -0.278, "energy_above_hull_meV_per_atom": 88, "cohesive_energy_eV_per_atom": 4.96, "band_gap_eV": 0.0, "states_at_fermi_level_per_eV_per_atom": 0.77, "unenhanced_sommerfeld_coefficient_mJ_per_K2_per_mol_of_atoms": 1.82, "density_g_per_cm3": 8.86, "volume_Å3_per_atom": 12.66, "magnetic_order": "none", "dimensions_of_bonding": 3, "is_polar": false, "nearest_neighbours_Å": {"Ni–Ge": 2.33, "Nb–Ge": 2.78}, "neighbours": {"Nb": "6 Ge (2 at 2.78 and 4 at 2.80 Å) and 12 Ni (4 at 2.95 and 8 at 3.13 Å)", "Ni": "3 Ge at 2.33 Å, 6 Ni (1 at 2.43, 1 at 2.47 and 4 at 2.55 Å) and 3 Nb (1 at 2.95 and 2 at 3.13 Å) [1 more Ge at 3.09 Å]", "Ge": "6 Ni at 2.33 Å and 3 Nb (1 at 2.78 and 2 at 2.80 Å)"}, "shortest_distances_of_other_pairs_Å": {"Nb–Nb": 3.76, "Ge–Ge": 3.76}, "lowest_mixture_of_other_formulas": [{"formula": "Ni3Ge", "space_group": "Pm-3m", "share_of_atoms": 0.571, "formation_energy_eV_per_atom": -0.244, "structure_is_from": "the Materials Project"}, {"formula": "NbNiGe", "space_group": "Pnma", "share_of_atoms": 0.429, "formation_energy_eV_per_atom": -0.529, "structure_is_from": "the Materials Project"}], "energy_above_that_mixture_meV_per_atom": 88}, "notes_on_the_results": {"notes": ["No lower state came from starting with parallel or opposed spins."]}, "run_times": {"relaxation_and_ground_state": ["The learned potential PET-OMat, first guess at the structure, which DFT may not use (14 atoms): 11 s on 4 vCPUs (AMD EPYC).", "r²SCAN single point, 8 runs (14 atoms): from 23 s (180 k-points, light settings) to 57 s (180 k-points, spin-polarised, light settings) on 4 vCPUs (Intel Xeon), summing to 5.3 min.", "r²SCAN single point, 3 runs (28 atoms, spin-polarised, light settings): from 25 s (90 k-points) to 47 s (96 k-points) on 16 vCPUs (Intel Xeon), summing to 1.9 min.", "r²SCAN relaxation (14 atoms, 216 k-points, 6 steps): 11 s on 16 vCPUs (Intel Xeon).", "r²SCAN single point with band energies (14 atoms, 224 k-points, bands at 138 k-points): 17 s on 16 vCPUs (Intel Xeon).", "Together these used 59 vCPU-minutes."]}}